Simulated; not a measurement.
{"film": "amorphous InGaZnO₄ (cooled at 3 K/ps)", "defect": "an oxygen vacancy", "method": "Plane-wave PAW DFT in VASP 6.6.1, with the potentials In_d, Ga_d_GW, Zn, O and H, at 450 eV, in a periodic amorphous cell of about 72 metal atoms, made self-consistent at the one k-point (¼, ¼, ¼). Each run begins with a rough one in PBEsol, which in a charged cell gives a BRMIX warning, as it starts from neutral atoms. Every run is a single point at a structure that r²SCAN relaxed in our DFT code, in a cell that a learned potential had quenched. A defect's structure is a minimum from a search about one site. It needn't be the lowest there, nor its charge the stable one. The cell has one defect for about 100 O, and a uniform background cancels any charge. Its O are matched to the perfect film's by the least movement, which also names any vacant site, and a distance from the defect is from the nearest of that site and its H. r²SCAN and LAK are meta-GGAs, and HSE06 is a screened hybrid. A hyperfine coupling, as ESR or ENDOR sees it, is between the cell's one unpaired electron and a nucleus, with the atoms at rest, scalar relativity and no spin–orbit coupling. It has an isotropic (Fermi contact) part and a dipolar one, and its principal values include both. The core's polarisation is included for O, and left out for the metals. The nuclear g-factors are 5.586 for ¹H, −0.758 for ¹⁷O, 1.231 for ¹¹⁵In, 1.344 for ⁶⁹Ga and 0.350 for ⁶⁷Zn, from PySCF's table. An atom's spin is that within its own sphere, so the atoms' spins add up to less than one, and H's small sphere holds only about 37% of a neutral H atom's. The spread is the share of the atoms over which the spin lies, by the participation ratio of their spins' sizes. The pattern's standard deviation is that in field of all the ESR lines together, resolved splittings included, from the couplings of all the cell's In, Ga and H, taken as those isotopes, over all directions, at a g of 2 and in a much greater field. It isn't one line's width, and where one nucleus gives most of it, ESR may see separate lines. In, Ga and Zn count as bonded to O within 2.65, 2.35 and 2.5 Å, and to H within 2.45, 2.2 and 2.25, and H to O within 1.3.", "film's_making": "The film is modelled by 8 cubic, periodic and stoichiometric cells of 168 atoms, with no surface and no hydrogen of their own. A learned potential cooled each from a melt, at 3 K/ps from 1,900 to 700 K, at no pressure. r²SCAN relaxed the cells to zero pressure, though a cube keeps a shear stress of about 1 GPa, and aged them: it put a vacancy (neutral, and +2) or a proton at each O, or a hydride beside each metal atom, relaxed, undid that and relaxed again, and kept any form that was over 0.04 eV lower with no O–O or metal–metal bond. A wider search can still find lower ones. A sputtered or ALD film isn't made so, and its structure may differ.", "known_errors": "Such a form is almost never the stable one, and many sites have none. Of about 2,100, 99% lay over the mean of the two neighbouring charges in HSE06, and a neutral H atom by 1.7 to 3.2 eV. In eight small radicals in r²SCAN, each element's largest principal values were on average within 3% of those of PySCF with all electrons. In another, whose spin lies in a p orbital of O, r²SCAN's isotropic part there was 50% too large, and HSE06's 4%. At a Zn with spin in its d shell, the core's term that is left out can exceed the isotropic coupling. In six defects' cells in r²SCAN, four k-points moved the largest isotropic coupling by at most 3%, though in three the gap closed, so a larger cell, which wasn't tried, might not hold the electron so. LAK's and HSE06's values are at r²SCAN's structure, and would differ at their own. No second code has repeated a film.", "lab_check": "Against the largest principal values at ten nuclei, of interstitial Zn in ZnSe, H in CaF₂, muonium in MgO and the radicals ZnH, GaO and InO, HSE06's median miss was 5%, with eight within 30%, which passes our bars of 15% and three quarters. r²SCAN's was 5%, and LAK's 6%. But the only Ga and In among them, in GaO and InO, were 46 and 68% too small in HSE06, 30 and 44% in r²SCAN, and 10 and 12% in LAK. We found no measured coupling of a vacancy, or in a film.", "series": "Hyperfine couplings: oxygen vacancies in amorphous InGaZnO₄ (cooled at 3 K/ps)", "cell": {"name": "cell 2, site 106", "atoms_with_no_defect": "In24 Ga24 Zn24 O96", "side_Å": 12.95, "film's_density_g/cm³": 5.88}, "charge": "+1", "metals_about_the_vacant_site_in_the_perfect_film": "GaZn2", "atoms_within_4_Å_of_the_defect_or_described_below,_by_their_numbers_in_this_cell,_xyz_in_Å": "the vacant site: 0.00 0.00 0.00; Ga 29: 0.08 1.70 0.70; Zn 65: 1.10 -1.58 0.86; Zn 66: -0.52 0.59 -1.96; O 103: 0.29 -2.46 -0.66; O 123: -2.17 0.97 -1.16; O 143: 0.96 1.38 2.35; O 126: 2.83 -0.83 0.44; O 84: 1.19 1.11 -2.52; Zn 48: -1.56 -2.68 -0.77; O 119: 0.19 -1.85 2.61; O 129: 0.83 3.17 -0.22; O 138: -1.28 2.73 1.38; O 124: -2.41 -2.09 1.09; Zn 68: 0.28 -0.10 3.45; In 13: -3.46 -0.50 -0.05; In 17: 3.34 -0.08 -1.46; O 72: -1.39 -0.60 -3.43; Ga 41: 1.41 -3.08 -1.99; In 1: -0.64 4.62 0.79; Ga 39: 1.05 3.02 3.22; Ga 32: -3.56 1.72 -2.10", "about_this_form": ["The perfect film here is a lower form of the cell, to which the search for this defect led."], "electrons": "one more than O²⁻, OH⁻, H⁻ and H₂ need", "spin's_spread": {"r²SCAN": 0.035, "LAK": 0.035, "HSE06": 0.03}, "atom_with_the_most_spin_in_its_sphere": {"r²SCAN": "Ga 29", "LAK": "Ga 29", "HSE06": "Ga 29"}, "nuclei,_which_are_any_H_and_the_atoms_with_the_most_spin_or_contact_density": [{"nucleus": "⁶⁹Ga of atom 29", "neighbours": "O at 1.84, 1.89 and 1.89 Å; nearest metal Zn at 2.95 Å", "from_the_defect_Å": 1.84, "in_the_perfect_film": "O at 1.82, 1.84, 1.88 and 1.90 Å; nearest metal Zn at 2.94 Å", "moved_from_there_Å": 0.08, "spin_in_s,_p_and_d": {"r²SCAN": "0.115 0.120 0.001", "LAK": "0.120 0.118 -0.001", "HSE06": "0.121 0.123 0.004"}, "isotropic_coupling_MHz": {"r²SCAN": 2212, "LAK": 2335, "HSE06": 2295}, "principal_values_MHz": {"r²SCAN": [2139, 2139, 2360], "LAK": [2257, 2257, 2491], "HSE06": [2218, 2218, 2450]}}, {"nucleus": "¹⁷O of atom 143", "neighbours_(and_how_many_O_each_metal_has)": "Ga at 1.86 Å (4 O), Ga at 1.89 Å (3 O), Zn at 1.96 Å (4 O)", "from_the_defect_Å": 2.89, "in_the_perfect_film": "Ga at 1.84 Å (4 O), Ga at 1.88 Å (4 O), Zn at 1.96 Å (4 O)", "moved_from_there_Å": 0.07, "spin_in_s,_p_and_d": {"r²SCAN": "0.008 0.048 0.000", "LAK": "0.008 0.052 0.000", "HSE06": "0.008 0.047 0.000"}, "isotropic_coupling_MHz": {"r²SCAN": -68.9, "LAK": -70.5, "HSE06": -68.4}, "principal_values_MHz": {"r²SCAN": [-59.0, -59.3, -88.2], "LAK": [-60.7, -61.2, -89.5], "HSE06": [-58.4, -58.8, -88.0]}}, {"nucleus": "¹⁷O of atom 129", "neighbours_(and_how_many_O_each_metal_has)": "Ga at 1.89 Å (3 O), In at 2.15 Å (6 O), Zn at 2.16 Å (5 O), In at 2.30 Å (6 O)", "from_the_defect_Å": 3.28, "in_the_perfect_film": "Ga at 1.90 Å (4 O), In at 2.16 Å (6 O), Zn at 2.16 Å (5 O), In at 2.28 Å (6 O)", "moved_from_there_Å": 0.05, "spin_in_s,_p_and_d": {"r²SCAN": "0.004 0.046 0.000", "LAK": "0.004 0.048 0.000", "HSE06": "0.004 0.046 0.000"}, "isotropic_coupling_MHz": {"r²SCAN": -32.8, "LAK": -35.5, "HSE06": -34.3}, "principal_values_MHz": {"r²SCAN": [-23.3, -23.5, -51.6], "LAK": [-26.3, -26.4, -53.8], "HSE06": [-24.6, -25.0, -53.2]}}, {"nucleus": "⁶⁷Zn of atom 66", "neighbours": "O at 1.87, 1.87 and 2.08 Å; nearest metal Zn at 2.92 Å", "from_the_defect_Å": 2.12, "in_the_perfect_film": "O at 1.93, 1.93, 1.98 and 2.10 Å; nearest metal Ga at 2.94 Å", "moved_from_there_Å": 0.17, "spin_in_s,_p_and_d": {"r²SCAN": "-0.001 0.008 0.021", "LAK": "-0.003 0.007 0.021", "HSE06": "0.000 0.009 0.018"}, "isotropic_coupling_MHz": {"r²SCAN": -7.0, "LAK": -13.7, "HSE06": -2.5}, "principal_values_MHz": {"r²SCAN": [-2.3, -5.8, -12.7], "LAK": [-8.8, -12.7, -19.7], "HSE06": [-1.9, 2.4, -7.9]}}, {"nucleus": "⁶⁹Ga of atom 32", "neighbours": "O at 1.79, 1.84, 1.87 and 1.89 Å; nearest metal Zn at 2.90 Å", "from_the_defect_Å": 4.47, "in_the_perfect_film": "O at 1.79, 1.80, 1.87 and 1.90 Å; nearest metal Zn at 2.88 Å", "moved_from_there_Å": 0.06, "spin_in_s,_p_and_d": {"r²SCAN": "0.004 0.004 0.001", "LAK": "0.004 0.005 0.001", "HSE06": "0.003 0.004 0.001"}, "isotropic_coupling_MHz": {"r²SCAN": 69.5, "LAK": 69.2, "HSE06": 62.7}, "principal_values_MHz": {"r²SCAN": [66.2, 66.4, 76.1], "LAK": [65.5, 65.7, 76.3], "HSE06": [59.5, 59.7, 69.1]}}, {"nucleus": "⁶⁹Ga of atom 39", "neighbours": "O at 1.82, 1.86, 1.87 and 1.90 Å; nearest metal Zn at 2.98 Å", "from_the_defect_Å": 4.54, "in_the_perfect_film": "O at 1.82, 1.84, 1.87 and 1.90 Å; nearest metal Zn at 2.95 Å", "moved_from_there_Å": 0.02, "spin_in_s,_p_and_d": {"r²SCAN": "0.004 0.003 0.001", "LAK": "0.004 0.003 0.001", "HSE06": "0.004 0.003 0.001"}, "isotropic_coupling_MHz": {"r²SCAN": 85.5, "LAK": 79.4, "HSE06": 75.2}, "principal_values_MHz": {"r²SCAN": [82.4, 82.9, 91.0], "LAK": [76.1, 76.5, 85.5], "HSE06": [72.3, 72.7, 80.6]}}, {"nucleus": "¹¹⁵In of atom 1", "neighbours": "O at 2.08, 2.14, 2.15, 2.22, 2.24 and 2.30 Å; nearest metal Zn at 2.92 Å", "from_the_defect_Å": 4.73, "in_the_perfect_film": "O at 2.08, 2.15, 2.16, 2.22, 2.26 and 2.28 Å; nearest metal Zn at 2.90 Å", "moved_from_there_Å": 0.04, "spin_in_s,_p_and_d": {"r²SCAN": "0.003 0.000 0.000", "LAK": "0.003 0.000 0.000", "HSE06": "0.003 0.000 0.000"}, "isotropic_coupling_MHz": {"r²SCAN": 89.8, "LAK": 74.3, "HSE06": 83.7}, "principal_values_MHz": {"r²SCAN": [88.8, 89.4, 91.2], "LAK": [73.0, 74.0, 75.8], "HSE06": [82.6, 83.1, 85.3]}}], "ESR_pattern's_standard_deviation_mT": {"whole": {"r²SCAN": 89.1, "LAK": 93.8, "HSE06": 92.3}, "without_the_nucleus_that_adds_most": {"r²SCAN": 10.9, "LAK": 9.1, "HSE06": 9.8}}, "run_times": ["r²SCAN single point with spin, and hyperfine couplings, in VASP (167 atoms): 2,318 s on 16 vCPUs (AMD EPYC).", "LAK single point with spin, and hyperfine couplings, in VASP (167 atoms): 3,092 s on 16 vCPUs (AMD EPYC).", "HSE06 single point with spin, and hyperfine couplings, in VASP (167 atoms): 5,340 s on 32 vCPUs (AMD EPYC)."]}